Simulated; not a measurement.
{"formula": "CaFe2Ni3", "space_group": "P6/mmm", "property": "magnetic ground state among collinear orders", "method": {"name": "r²SCAN", "program": "dft", "known_error": "On metals of V to Ni other than oxides and halides in our tests, it told rightly whether a magnet has a net moment or is an antiferromagnet in 82 of 96, made strong magnets' net moments 14% too large on average, and gave moments to 13 of 22 that have no magnetic order. Its competing phases and elements may have used any of our builds. Put on one zero, their energies agreed within 0.13 meV per atom in nine of ten, but about one magnetic run in fifty ended in another state."}, "notes": ["The moments are spins alone, and a site's is that within a sphere whose radius is about 0.4 of its atom's shortest bond.", "Moments that are too large can reverse the polarisation's sign, as they do in iron.", "r²SCAN puts the magnetic metals Cr, Fe and Co too low in energy beside many of their compounds, so one that has been made can seem unstable, most of all where that element is among its competing phases.", "In our tests r²SCAN made most magnetic metals' net moments too large, a few by over half. A weak moment can be several times too large, and even a large one may not be real."], "caution": "Some of these results are doubtful; see the notes after them.", "values": {"magnetic_order": "ferromagnetic", "kind_of_order_is_decided_in_this_method": true, "net_moment_μB_per_formula_unit": 7.5, "magnetisation_T": 1.03, "site_moments_μB": {"Ca": -0.09, "Fe": 3.0, "Ni": 0.75}, "spin_polarisation_at_fermi_level_percent": -37, "list_of_orders": [{"order": "parallel spins", "energy_meV_per_magnetic_atom": 0}, {"order": "spins opposed in 1/3 of the Fe–Fe pairs at 2.93 Å, none at 3.82 Å and all at 5.86 Å", "energy_meV_per_magnetic_atom": 74}, {"order": "spins opposed in 1/3 of the Fe–Fe pairs at 2.93 Å, none at 3.82 Å and 2/3 at 5.86 Å", "energy_meV_per_magnetic_atom": 77}, {"order": "spins opposed in 2/3 of the Fe–Fe pairs at 2.93 Å, none at 3.82 Å and none at 5.86 Å", "energy_meV_per_magnetic_atom": 135}, {"order": "spins opposed in all of the Fe–Fe pairs at 2.93 Å, none at 3.82 Å and all at 5.86 Å", "energy_meV_per_magnetic_atom": 190}]}, "structure": {"cell": {"a": 5.076, "c": 3.816}, "sites": [["Ca", "1a", 0, 0, 0], ["Fe", "2c", "1/3", "2/3", 0], ["Ni", "3g", 0.5, 0, 0.5]], "relaxed_in": "r²SCAN", "starting_structure": "a calculated one from the Alexandria database"}, "ground_state": {"method": "r²SCAN", "program": "dft", "energy_above_hull_meV_per_atom": 31}, "notes_on_the_results": {"notes": ["By their coarse meshes of k-points, the list's energies can be several meV off.", "The polarisation is averaged over about 0.1 eV, and is negative since it favours the minority spin.", "This is the lowest state found from 11 collinear starts. The list's distances and energies, per Fe or Ni atom, are from rougher runs with fewer k-points, on the structure relaxed from parallel spins. With the two compared states relaxed and with the full k-points, the best other state lies 70 meV per Fe or Ni atom higher. The list leaves out further states, from +161 up."]}}